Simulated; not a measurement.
{"formula": "Na2Co3Cl8", "space_group": "R-3m", "property": "effective masses", "method": {"name": "r²SCAN+U without spin–orbit coupling or phonons, as the bare bands' conductivity masses, averaged over each edge's carriers at 300 K", "program": "The DFT code and BoltzTraP2 26.3.1"}, "notes": ["A carrier's mass is the harmonic mean over directions.", "The distance to the next band is the least at one k-point, among the states within 0.1 eV of the edge.", "The moments are held in their order, which a real crystal may have lost at 300 K. Another order, even of nearly the same energy, can halve or double a heavy mass.", "Values are capped at 50 mₑ. A heavier mass is only rough, and the interpolation's noise can make it far too light.", "These masses can depend strongly on the U, and with the same U two codes differed by a quarter in one of our tests. Real carriers in such a crystal may hop as small polarons, which are left out.", "The remaining notes are on the crystal's structure and ground state.", "In our tests on five chlorides and bromides, the gap in r²SCAN with a U was up to 1.5 eV too narrow.", "r²SCAN+U can choose the wrong magnetic order, or give one to a crystal that really has none."], "caution": "Some of these results are doubtful; see the notes after them.", "structure": {"cell": {"a": 7.257, "c": 19.284}, "sites": [["Na", "6c", 0, 0, 0.3411], ["Co", "9d", 0.5, 0, 0.5], ["Cl", "6c", 0, 0, 0.0978], ["Cl", "18h", 0.1588, 0.8412, 0.237]], "relaxed_in": "r²SCAN+U (U = 2.3 eV on Co)", "starting_structure": "a guess, made by putting other elements into another crystal's structure, and relaxing or resizing it with learned potentials"}, "values": {"electron_mass_mₑ": "over 50", "electron_masses_by_direction_mₑ": {"in the ab plane": "over 50", "along c": "over 50"}, "electron_density_of_states_mass_mₑ": 26, "effective_density_of_conduction_states_at_300_K_per_cm3": 3.4e+21, "distance_to_the_next_conduction_band_of_its_spin_eV": 0.0, "hole_mass_mₑ": 3.2, "hole_masses_by_direction_mₑ": {"in the ab plane": 2.1, "along c": "over 50"}, "hole_density_of_states_mass_mₑ": 3.9, "effective_density_of_valence_states_at_300_K_per_cm3": 1.9e+20, "distance_to_the_next_valence_band_of_its_spin_eV": 0.04}, "ground_state": {"method": "r²SCAN+U", "program": "dft", "energy_above_hull_meV_per_atom": 12, "magnetic_order": "antiferromagnetic"}, "notes_on_the_results": {"notes": ["Electrons: 56 mₑ in the ab plane and 21000 along c, with a harmonic mean of 84. Their density-of-states mass, with all bands and valleys, is 26.4 mₑ. Two bands of one spin meet at the edge, to within 5 meV.", "Holes: 2.14 mₑ in the ab plane and 3700 along c, with a harmonic mean of 3.21. Their density-of-states mass, with all bands and valleys, is 3.91 mₑ. At the edge's own wavevector, the next band of its spin lies 0.08 eV lower. Among the states within 0.1 eV of the edge, that vertical distance falls to about 0.04 eV.", "The magnetic cell is twice as large as the crystal's primitive cell. That folds the bands, so the next band can be the same one, brought from another wavevector."], "on_the_method": {"known_error": "We have no test on magnets or on bands as narrow as its electrons' and holes', whose masses depend strongly on the functional and the U, and whose real carriers often hop as small polarons."}}, "run_times": {"this_property": ["r²SCAN+U single point with band energies, 7 runs (26 atoms, 75 k-points, spin-polarised): from 43 s (bands at 16 k-points) to 3.5 min (bands at 160 k-points) on 16 vCPUs (Intel Xeon), summing to 15 min.", "BoltzTraP2, band interpolation and Boltzmann transport (26 atoms, 24 bands, 339 irreducible k-points): 6 s on 4 vCPUs (AMD EPYC).", "Together these used 4.1 vCPU-hours."]}}